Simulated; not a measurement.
{"formula": "FeCoRhPt", "space_group": "I-4m2", "property": "plasma frequency and Fermi velocity", "method": {"name": "r²SCAN", "program": "The DFT code and BoltzTraP2 26.3.1", "known_error": "In our tests on 28 metals, its plasma frequencies missed the measured ones by 13% in the median and were mostly too high, most of all in the magnets Fe and FeSn, at 1.7 and 2.6 times the measured."}, "notes": ["BoltzTraP2 interpolated the bands from 330 irreducible k-points. The sums over the Fermi surface are at 300 K, without spin–orbit coupling. The plasma frequency is Drude's, unscreened. All electrons are taken to have one mean free path λ, which isn't calculated. Correlations that make electrons heavier are left out.", "These are the figures of the magnetic order that is given, and can change much with that order.", "The remaining notes are on the crystal's structure and ground state.", "r²SCAN puts the magnetic metals Cr, Fe and Co too low in energy beside many of their compounds, so one that has been made can seem unstable, most of all where that element is among its competing phases.", "The magnetic orders were compared without spin–orbit coupling, which is strong on Rh, and can change which is lowest.", "r²SCAN can give a metal moments that are too large, or that the real one lacks, and can choose the wrong order."], "structure": {"cell": {"a": 3.866, "c": 7.145}, "sites": [["Fe", "2a", 0, 0, 0], ["Co", "2b", 0, 0, 0.5], ["Rh", "2c", 0, 0.5, 0.25], ["Pt", "2d", 0, 0.5, 0.75]], "relaxed_in": "r²SCAN", "starting_structure": "a calculated one from the Alexandria database"}, "values": {"plasma_frequency_eV": 6.13, "rms_fermi_velocity_1e5_m_per_s": 5.81, "resistivity_times_mean_free_path_1e-16_ohm_m2": 8.9, "lowest_plasma_frequency_eV": 5.96, "highest_plasma_frequency_eV": 6.21, "resistivity_times_mean_free_path_along_best_axis_1e-16_ohm_m2": 8.3, "resistivity_times_mean_free_path_along_worst_axis_1e-16_ohm_m2": 10.4, "spin_polarisation_of_current_percent": 44}, "ground_state": {"method": "r²SCAN", "program": "dft", "energy_above_hull_meV_per_atom": 32, "magnetic_order": "ferromagnetic"}, "notes_on_the_results": {"notes": ["The plasma frequency is 6.21 eV in the ab plane and 5.96 along c, with a root mean square of 6.13.", "The resistivity times λ is 8.30 × 10⁻¹⁶ Ω m² in the ab plane and 10.4 along c, with a harmonic mean of 8.90.", "The mean plasma frequency is 5.19 eV for the majority spin and 3.25 eV for the minority spin, which add in squares. In these sums the two spins have 0.16 and 0.41 states per eV and atom, with root-mean-square velocities of 9.40 and 3.62 × 10⁵ m/s. With one relaxation time, the current's spin polarisation is 44%, in favour of the majority spin."]}, "run_times": {"this_property": ["r²SCAN single point with band energies, 3 runs (4 atoms, 3,888 k-points, spin-polarised): from 17 s (bands at 163 k-points) to 24 s (bands at 320 k-points) on 16 vCPUs (AMD EPYC), summing to 62 s.", "BoltzTraP2, band interpolation and Boltzmann transport, 2 runs (4 atoms, 9 bands): 18 s (330 irreducible k-points) and 19 s (163 irreducible k-points) on 4 vCPUs (AMD EPYC).", "Together these used 19 vCPU-minutes."]}}